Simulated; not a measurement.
{"series": "Ions by the loss of X from Ga(OMe)2X, in the gas", "what_changes": "the ligand X", "about": "These values are gathered from the members' own records, and the series may have further members that aren't given here. A pair of members is compared in the methods that have both. The methods disagree on it if two put it in opposite orders, each by more than any stated margin, and it's otherwise too close to tell if one is within that margin. Signs are counted likewise. A percentage is null where the mean size is within the margin. Agreement between methods doesn't show that they're right.", "quantities": [{"quantity": "the threshold at 0 K of dissociative attachment, with the electron on what is lost, in eV", "methods_and_checks": ["A threshold is the least energy that an electron has to bring for the parts at rest, with no barrier or resonance calculated, and a negative one means that the step gives out energy. Single points in PySCF, in a triple-zeta basis with diffuse functions (quadruple zeta for CCSD(T)), on ωB97X-D3(BJ) structures, with a shared spin–orbit shift and, unless the value is vertical, zero-point energy. A member may never have been made. Each ion has the lowest form that any start reached. Other isomers weren't searched for, and may lie lower. Thresholds of attachment aren't checked against measurements."], "members": [{"member": "e⁻ + GaH(OMe)2 → Ga(OMe)2 + H⁻ (X = H)", "ωB97M-V": 2.63, "PBE0-D3(BJ)": 2.65, "r²SCAN-D4": 2.56, "B2GP-PLYP-D3(BJ)": 2.82, "CCSD(T)": 2.74}, {"member": "e⁻ + GaMe(OMe)2 → Ga(OMe)2 + CH3⁻ (X = Me)", "ωB97M-V": 3.21, "PBE0-D3(BJ)": 3.2, "r²SCAN-D4": 3.08, "B2GP-PLYP-D3(BJ)": 3.25, "CCSD(T)": 3.26}, {"member": "e⁻ + Ga(OMe)3 → Ga(OMe)2 + OCH3⁻ (X = OMe, methoxo)", "ωB97M-V": 2.18, "PBE0-D3(BJ)": 2.08, "r²SCAN-D4": 2.01, "B2GP-PLYP-D3(BJ)": 2.26, "CCSD(T)": 2.35}], "agreement": {"margin": 0.05, "all methods": {"on_each_member's_sign": {"agree": 3, "disagree": 0}, "on_each_pair's_order": {"agree": 3, "disagree": 0}}, "PBE0-D3(BJ) against ωB97M-V": {"on_each_member's_sign": {"agree": 3, "disagree": 0}, "on_each_pair's_order": {"agree": 3, "disagree": 0}, "mean_difference": -0.03, "mean_absolute_difference_as_percent_of_the_mean_size": 1.6, "mean_absolute_difference_in_changes_between_members_as_percent_of_their_mean_size": 11.7}, "r²SCAN-D4 against ωB97M-V": {"on_each_member's_sign": {"agree": 3, "disagree": 0}, "on_each_pair's_order": {"agree": 3, "disagree": 0}, "mean_difference": -0.123, "mean_absolute_difference_as_percent_of_the_mean_size": 4.6, "mean_absolute_difference_in_changes_between_members_as_percent_of_their_mean_size": 9.7}, "B2GP-PLYP-D3(BJ) against ωB97M-V": {"on_each_member's_sign": {"agree": 3, "disagree": 0}, "on_each_pair's_order": {"agree": 3, "disagree": 0}, "mean_difference": 0.103, "mean_absolute_difference_as_percent_of_the_mean_size": 3.9, "mean_absolute_difference_in_changes_between_members_as_percent_of_their_mean_size": 14.6}, "CCSD(T) against ωB97M-V": {"on_each_member's_sign": {"agree": 3, "disagree": 0}, "on_each_pair's_order": {"agree": 3, "disagree": 0}, "mean_difference": 0.11, "mean_absolute_difference_as_percent_of_the_mean_size": 4.1, "mean_absolute_difference_in_changes_between_members_as_percent_of_their_mean_size": 11.7}}}, {"quantity": "the threshold at 0 K of dissociative ionisation, in eV", "methods_and_checks": ["A threshold is the least energy that an electron has to bring for the parts at rest, with no barrier or resonance calculated, and a negative one means that the step gives out energy. Single points in PySCF, in a triple-zeta basis with diffuse functions (quadruple zeta for CCSD(T)), on ωB97X-D3(BJ) structures, with a shared spin–orbit shift and, unless the value is vertical, zero-point energy. A member may never have been made. Each ion has the lowest form that any start reached. Other isomers weren't searched for, and may lie lower. The check that follows covers only the members that are marked as within it. On 16 measured thresholds of dissociative ionisation (of halomethanes, three hydrides and three carbonyls), ωB97M-V is off by a mean of 0.25 eV (2.1%), which passes the limit of 3% that was set beforehand, as do its trends."], "members": [{"member": "e⁻ + GaH(OMe)2 → Ga(OMe)2⁺ + H + 2 e⁻ (X = H)", "ωB97M-V": 10.79, "PBE0-D3(BJ)": 10.66, "r²SCAN-D4": 10.75, "B2GP-PLYP-D3(BJ)": 10.64, "CCSD(T)": 10.81}, {"member": "e⁻ + GaMe(OMe)2 → Ga(OMe)2⁺ + CH3 + 2 e⁻ (X = Me)", "ωB97M-V": 10.66, "PBE0-D3(BJ)": 10.57, "r²SCAN-D4": 10.47, "B2GP-PLYP-D3(BJ)": 10.5, "CCSD(T)": 10.67}, {"member": "e⁻ + Ga(OMe)3 → Ga(OMe)2⁺ + OCH3 + 2 e⁻ (X = OMe, methoxo)", "ωB97M-V": 11.04, "PBE0-D3(BJ)": 10.89, "r²SCAN-D4": 10.92, "B2GP-PLYP-D3(BJ)": 11.06, "CCSD(T)": 11.24}], "agreement": {"margin": 0.05, "all methods": {"on_each_member's_sign": {"agree": 3, "disagree": 0}, "on_each_pair's_order": {"agree": 3, "disagree": 0}}, "PBE0-D3(BJ) against ωB97M-V": {"on_each_member's_sign": {"agree": 3, "disagree": 0}, "on_each_pair's_order": {"agree": 3, "disagree": 0}, "mean_difference": -0.123, "mean_absolute_difference_as_percent_of_the_mean_size": 1.1, "mean_absolute_difference_in_changes_between_members_as_percent_of_their_mean_size": 15.8}, "r²SCAN-D4 against ωB97M-V": {"on_each_member's_sign": {"agree": 3, "disagree": 0}, "on_each_pair's_order": {"agree": 3, "disagree": 0}, "mean_difference": -0.117, "mean_absolute_difference_as_percent_of_the_mean_size": 1.1, "mean_absolute_difference_in_changes_between_members_as_percent_of_their_mean_size": 39.5}, "B2GP-PLYP-D3(BJ) against ωB97M-V": {"on_each_member's_sign": {"agree": 3, "disagree": 0}, "on_each_pair's_order": {"agree": 3, "disagree": 0}, "mean_difference": -0.0967, "mean_absolute_difference_as_percent_of_the_mean_size": 1.0, "mean_absolute_difference_in_changes_between_members_as_percent_of_their_mean_size": 47.4}, "CCSD(T) against ωB97M-V": {"on_each_member's_sign": {"agree": 3, "disagree": 0}, "on_each_pair's_order": {"agree": 3, "disagree": 0}, "mean_difference": 0.0767, "mean_absolute_difference_as_percent_of_the_mean_size": 0.7, "mean_absolute_difference_in_changes_between_members_as_percent_of_their_mean_size": 50.0}}}, {"quantity": "the threshold at 0 K of dissociative attachment, with the electron on what remains, in eV", "methods_and_checks": ["A threshold is the least energy that an electron has to bring for the parts at rest, with no barrier or resonance calculated, and a negative one means that the step gives out energy. Single points in PySCF, in a triple-zeta basis with diffuse functions (quadruple zeta for CCSD(T)), on ωB97X-D3(BJ) structures, with a shared spin–orbit shift and, unless the value is vertical, zero-point energy. A member may never have been made. Each ion has the lowest form that any start reached. Other isomers weren't searched for, and may lie lower. Thresholds of attachment aren't checked against measurements."], "members": [{"member": "e⁻ + GaH(OMe)2 → Ga(OMe)2⁻ + H (X = H)", "ωB97M-V": 1.14, "PBE0-D3(BJ)": 1.12, "r²SCAN-D4": 1.15, "B2GP-PLYP-D3(BJ)": 1.19, "CCSD(T)": 1.22}, {"member": "e⁻ + GaMe(OMe)2 → Ga(OMe)2⁻ + CH3 (X = Me)", "ωB97M-V": 1.0, "PBE0-D3(BJ)": 1.02, "r²SCAN-D4": 0.87, "B2GP-PLYP-D3(BJ)": 1.06, "CCSD(T)": 1.08}, {"member": "e⁻ + Ga(OMe)3 → Ga(OMe)2⁻ + OCH3 (X = OMe, methoxo)", "ωB97M-V": 1.38, "PBE0-D3(BJ)": 1.34, "r²SCAN-D4": 1.31, "B2GP-PLYP-D3(BJ)": 1.62, "CCSD(T)": 1.65}], "agreement": {"margin": 0.05, "all methods": {"on_each_member's_sign": {"agree": 3, "disagree": 0}, "on_each_pair's_order": {"agree": 3, "disagree": 0}}, "PBE0-D3(BJ) against ωB97M-V": {"on_each_member's_sign": {"agree": 3, "disagree": 0}, "on_each_pair's_order": {"agree": 3, "disagree": 0}, "mean_difference": -0.0133, "mean_absolute_difference_as_percent_of_the_mean_size": 2.3, "mean_absolute_difference_in_changes_between_members_as_percent_of_their_mean_size": 15.8}, "r²SCAN-D4 against ωB97M-V": {"on_each_member's_sign": {"agree": 3, "disagree": 0}, "on_each_pair's_order": {"agree": 3, "disagree": 0}, "mean_difference": -0.0633, "mean_absolute_difference_as_percent_of_the_mean_size": 6.0, "mean_absolute_difference_in_changes_between_members_as_percent_of_their_mean_size": 36.8}, "B2GP-PLYP-D3(BJ) against ωB97M-V": {"on_each_member's_sign": {"agree": 3, "disagree": 0}, "on_each_pair's_order": {"agree": 3, "disagree": 0}, "mean_difference": 0.117, "mean_absolute_difference_as_percent_of_the_mean_size": 9.9, "mean_absolute_difference_in_changes_between_members_as_percent_of_their_mean_size": 50.0}, "CCSD(T) against ωB97M-V": {"on_each_member's_sign": {"agree": 3, "disagree": 0}, "on_each_pair's_order": {"agree": 3, "disagree": 0}, "mean_difference": 0.143, "mean_absolute_difference_as_percent_of_the_mean_size": 12.2, "mean_absolute_difference_in_changes_between_members_as_percent_of_their_mean_size": 50.0}}}]}